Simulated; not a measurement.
{"property": "adsorption energy", "adsorbate": "CF4", "adsorbate_name": "carbon tetrafluoride", "adsorbate_formula": "CF4", "surface": "bare monoclinic ZrO₂(-111)", "series": ["Adsorption of the fluoromethanes on bare monoclinic ZrO₂(-111), changing the number of F", "Adsorption of the fluorocarbons on bare monoclinic ZrO₂(-111), changing the carbon frame", "Adsorption of CFx on bare monoclinic ZrO₂(-111), changing the number of F", "Adsorption of compounds of C on bare monoclinic ZrO₂(-111), changing the ligands", "Adsorption of the compounds MF4 on bare monoclinic ZrO₂(-111), changing the central atom M", "Adsorption of CF4 on bare oxides, changing the oxide", "Adsorption of CF4 on monoclinic ZrO₂(-111), changing how the surface is ended"], "definition": "The energy of the slab with one adsorbate, less those of the relaxed clean slab and the free adsorbate, so that a negative one means binding. It has no zero-point, thermal or spin–orbit term.", "method": "Plane-wave PAW DFT, with a dipole correction and Gaussian smearing of 0.01 eV, extrapolated to none. r²SCAN+rVV10 relaxed the slabs at a cutoff of 570 eV with the Γ point. rev-vdW-DF2, RPBE-D3, HSE06-D3 and ωB97M-V are self-consistent single points on those structures, at 510 eV (570 for ωB97M-V). D3 is the dftd3 library's, with zero damping for RPBE and Becke–Johnson damping for HSE06. The free adsorbate is in a box, at Γ. The DFT code's cutoffs are the middle of a smooth edge, and its single points have its search for lower electronic states. The slab's runs have no spin, and that with the adsorbate was tested for a magnetic state.", "slab": "The slab was cut from the bulk crystal, with 3 trilayers, of which the lowest is held. Its back is bare and relaxed. Its cell has 72 O and 36 Zr, and one adsorbate on one side, which is 0.75 per nm².", "search": "The learned potential PET-MAD with D3 and another learned potential proposed poses from 208 starts and 48 further moves. DFT took a few steps in 10 trials, and went on to relax 4. The search was for the whole molecule, and didn't look for its reactions, whose products may lie much lower. Starts were put in contact, so a barrier may lie between the gas and a structure here.", "known_errors": "Against 25 measured energies of small molecules on bare MgO, TiO₂ and ZnO, r²SCAN+rVV10 passed our check. It missed them by 0.12 eV on average (20% of their mean), always binding too strongly, and changes between like cases by 0.08 eV (23%). The other methods' errors in the energies were 9% in rev-vdW-DF2, 17% in RPBE-D3, 24% in HSE06-D3 and 19% in ωB97M-V. None of those adsorbates had F, so this case counts as unchecked. In 76 adsorptions of molecules on silicon and, less often, its oxide and nitride, mostly weak ones, the mean differences from our values corrected to CCSD(T) were 8% (0.05 eV) for r²SCAN+rVV10, 10% for rev-vdW-DF2, 12% for ωB97M-V, 15% for RPBE-D3 and 17% for HSE06-D3. In 70 random cases, two searches that were at least as thorough as this one differed by over 0.05 eV in five (by up to 1.2 eV, or about 50%), and in a sixth only one of them found a minimum with the molecule whole. So a lower structure is missed in a few per cent or more. In 25 cases, 1.3 to 2 times the area moved the energy by 0.02 eV on average (1%), and 0.19 at most. In 27 cases on nine crystalline faces, a slab half as thick again moved it by 0.01 eV on average (1%) and 0.08 at most, but on rutile TiO₂(110) the thickness moved it by up to 0.3 eV (12%).", "adsorption_energy_eV": {"r²SCAN+rVV10": -0.42, "rev-vdW-DF2": -0.26, "RPBE-D3": -0.13, "HSE06-D3": -0.29, "ωB97M-V": -0.41}, "agreement": "The 5 functionals agree on the sign. They span 0.29 eV, or 69% of r²SCAN+rVV10's value.", "in_r²SCAN+rVV10": {"geometry": {"about": "A bond here is a distance within 0.4 Å of the sum of two covalent radii, or 0.3 Å with H.", "binding": "1 of its F is bonded to 1 Zr of the surface.", "bonds_to_the_surface": {"adsorbate F (which had bonds to 1 C) to surface Zr (which had bonds to 6 O)": {"ang": [2.67], "bond_index_ICOBI": [0.09]}}, "height_of_its_lowest_F_over_the_outermost_O_ang": 1.4, "its_most_changed_bonds_free_and_adsorbed_ang": {"C–F": [[1.324, 1.342], [1.324, 1.311], [1.324, 1.336], [1.324, 1.313]]}, "largest_move_in_the_slab_but_for_H_ang": {"O": 0.1}, "shortest_distance_to_its_periodic_images_ang": 10.0}, "parts_of_the_energy_eV": {"straining_the_slab": 0.01, "straining_the_adsorbate": 0.01, "joining_the_two_in_those_shapes": -0.44}, "rVV10's_term_within_the_whole_eV": -0.23, "bader_charges_e": {"net_on_the_adsorbate's_atoms": -0.02, "at_its_closest_bonds_before_and_after": {"adsorbate F (which had bonds to 1 C)": [-0.67, -0.68], "surface Zr (which had bonds to 6 O)": [2.65, 2.66]}}, "dipole_of_the_free_adsorbate_debye": 0.0, "shift_of_the_vacuum_level_on_adsorption_eV": -0.25, "vibrations": {"about": "Harmonic and unscaled. The slab is fixed but for atoms bonded to the adsorbate (unless 6.5 or more times as heavy as their partner), so some modes are partly the slab's. The zero-point change is with all of it fixed. The adsorbed list has only modes with over 12% of their kinetic energy on the adsorbate. Modes against the surface are rough, and those under 100 cm⁻¹ aren't listed.", "free_per_cm": [1242, 1238, 1238, 901, 623, 623, 623, 429, 429], "adsorbed_per_cm": [1278, 1227, 1156, 893, 623, 619, 615, 434, 430, 117], "change_of_zero_point_energy_on_adsorption_eV": 0.02}, "other_relaxed_structures": [{"binding": "Its F is near enough to the surface's Zr for a long or partial bond.", "closest_bonds": ["adsorbate F (which had bonds to 1 C) to surface Zr (which had bonds to 6 O), 2.75 Å"], "energy_from_the_same_zero_eV": -0.39}], "structure": {"about": "In Å, from the slab's nearest atom, with z along the outward normal.", "cell_ang": [[11.97, 0.0, 0.0], [-4.981, 11.115, 0.0], [0.0, 0.0, 26.0]], "adsorbate": ["C 1.62 -0.70 3.21", "F 0.77 0.10 2.55", "F 2.78 -0.75 2.55", "F 1.83 -0.21 4.41", "F 1.11 -1.91 3.30"], "nearest_atoms_of_the_slab": ["Zr 0.00 0.00 0.00", "Zr 3.18 -1.24 -0.28", "O 2.03 0.58 -0.08", "O 1.25 -1.76 0.22", "O -0.60 2.07 0.62", "O 5.06 -1.65 0.61", "O -1.20 -1.56 0.71", "O 1.48 -4.33 1.15", "O 2.14 3.04 1.15", "Zr -0.04 -3.46 0.25"]}}, "orbital_levels_from_the_vacuum_eV": {"about": "A thin slab's edges differ from a thick crystal's, and may be those of either face. An empty level within 1.2 eV of the vacuum is left out.", "r²SCAN+rVV10": {"clean_slab_over_the_whole_zone": {"highest_filled": -6.85, "lowest_empty": -2.74}, "free_adsorbate": {"highest_filled": -10.92}, "with_the_adsorbate_on_the_mesh": {"highest_filled": -6.63, "lowest_empty": -2.47, "shares_of_those_on_the_adsorbate": [0.0, 0.0]}}, "HSE06": {"clean_slab_over_the_whole_zone": {"highest_filled": -7.54, "lowest_empty": -2.34}, "free_adsorbate": {"highest_filled": -12.25}, "with_the_adsorbate_on_the_mesh": {"highest_filled": -7.33, "lowest_empty": -2.08, "shares_of_those_on_the_adsorbate": [0.0, 0.0]}}}, "runs_below": "They are those on the slab with its adsorbate, and any that ran out of memory. The references' had like inputs, and are left out with their warnings. The first steps were stopped after six on purpose, which the DFT code can call a failure.", "run_times": ["relaxations with a learned potential, and not DFT (113 atoms): 20 s on one shared H100.", "search for poses with the learned potential PET-MAD-S 1.6.0 and D3 (113 atoms): 1,254 s on 16 vCPUs (AMD EPYC).", "r²SCAN+rVV10 first steps from several poses in the DFT code, 3 runs (113 atoms): 253 to 343 s each on 8 vCPUs (AMD EPYC, Intel Xeon).", "r²SCAN+rVV10 relaxation, 2 runs (113 atoms): 36 to 247 s each on 8 vCPUs (AMD EPYC).", "r²SCAN+rVV10 forces at displaced structures, for vibrations, in the DFT code (113 atoms): 2,670 s on 8 vCPUs (Intel Xeon).", "r²SCAN+rVV10 single point, 2 runs (113 atoms): 163 to 328 s each on 8 vCPUs (AMD EPYC, Intel Xeon).", "rev-vdW-DF2 and RPBE single points (113 atoms): 143 s on 8 vCPUs (Intel Xeon).", "HSE06 single point (113 atoms): 13 s on one H200.", "ωB97M-V single point (113 atoms): 25 s on one H200."]}